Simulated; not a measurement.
{"formula": "RuIr6Zn", "space_group": "P4/mmm", "property": "optical response and colour of a metal", "method": {"name": "r²SCAN", "program": "dft", "known_error": "In our tests on 21 metals, its reflectance near 633 nm missed the measured one by 4 percentage points in the median, but by 19 to 28 in copper, TiN and AuAl₂, and in an earlier test by 38 in VN."}, "notes": ["The spectrum is that of independent particles, without local fields or spin–orbit coupling. The free electrons' damping isn't calculated, but taken as 0.1 eV. The transitions between bands are smeared by 0.1 eV, and their lifetimes, which would smooth peaks and dips, are left out.", "A reflectance is a flat surface's at normal incidence, and the colour is that of its mirror reflection in daylight. They and ε are means over polarisations. The film is free-standing and has that mean ε, and the sunlight is AM1.5G. The sphere is far smaller than the wavelength, and a value for a range is a mean over photon energy.", "The lowest plasmon is taken as the first energy at which ε₁ rises through zero with an ε₂ under 2, or under 5 if that zero is sharp."], "structure": {"cell": {"a": 3.83, "c": 7.66}, "sites": [["Ru", "1a", 0, 0, 0], ["Ir", "1c", 0.5, 0.5, 0], ["Ir", "1d", 0.5, 0.5, 0.5], ["Ir", "4i", 0, 0.5, 0.2455], ["Zn", "1b", 0, 0, 0.5]], "relaxed_in": "r²SCAN", "starting_structure": "a calculated one from the Alexandria database"}, "values": {"unscreened_plasma_energy_of_free_electrons_eV": 5.67, "least_unscreened_plasma_energy_over_polarisations_eV": 4.46, "polarisation_of_plasmon_and_onset": "across c", "lowest_plasmon_eV": null, "interband_onset_eV": null, "reflectance_percent": {"450 nm": 73, "550 nm": 76, "633 nm": 76, "650 nm": 76}, "permittivity_at_633_nm": {"ε1": -27, "ε2": 47}, "interband_ε2": {"0.5 eV": 132, "0.75 eV": 80, "1 eV": 84, "1.25 eV": 81, "1.5 eV": 82, "2 eV": 44, "3 eV": 18, "5 eV": 7.5}, "plasmonic_quality_−ε1/ε2_at_633_nm": 0.57, "colour_CIELAB": {"L*": 90, "a*": 0, "b*": 2, "C*": 2}, "sunlight_absorbed_by_an_opaque_piece_percent": 25, "daylight_through_a_10_nm_film_percent": 8, "width_of_hyperbolic_range_eV": 0.0, "absorption_of_a_small_sphere_in_water_um2_per_um3": {"400 to 700 nm": 7.4, "700 to 1350 nm": 1.7}, "mean_interband_ε2_from_800_to_2500_nm": 87}, "ground_state": {"method": "r²SCAN", "program": "dft", "energy_above_hull_meV_per_atom": 35, "magnetic_order": "none"}, "notes_on_the_results": {"notes": ["The free electrons' plasma energy is 5.67 eV (6.2 across c and 4.5 along c). The plasmon is given for light polarised across c, where the crystal conducts best. That polarisation's ε₁ first rises through zero at 7.47 eV, but with an ε₂ of 3.7 that is too damped to count as a plasmon. With such a loss a zero counts only if its width is under a fifth of its energy, and this one's width is 3.69 eV. That polarisation has no plasmon up to 24 eV.", "For light polarised across c, the ε₂ of the transitions between bands is already over 1 at 0.3 eV, the lowest energy that is looked at, so no onset is given.", "The absorption of a small sphere of it in water has no strong, clear peak between 0.5 and 5 eV, but rises to 56 μm² per μm³ by 5 eV. The sphere's plasmon needs ε₁ near −3.5 and a small ε₂.", "From 0.71 eV to 1.45 eV, ε₁ is negative for one polarisation and positive for another, and that is the widest of several such stretches. But to count as hyperbolic it has to be larger in size than ε₂ in both, and no such range is 0.05 eV wide. Within that stretch it comes nearest at 0.84 eV, where ε is −23 + 87i across c and 18 + 70i along c."]}, "run_times": {"this_property": ["r²SCAN single point with independent-particle optics (8 atoms, 512 k-points, 138 bands, k·p interpolation between the k-points): 95 s on 4 vCPUs (AMD EPYC)."]}}